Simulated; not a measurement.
{"formula": "Hf5Te4", "space_group": "I4/m", "property": "band gap", "method": {"name": "HSE06, without phonons or spin–orbit coupling", "program": "dft", "known_error": "In our tests HSE06 closed several narrow gaps, of up to 0.3 eV, and an optical one of 0.75 eV. A zero can also be false where the real crystal has a lower symmetry."}, "notes": ["The calculation keeps the crystal's symmetry, so it could miss a gap that needs orbitals or charges to order, or atoms to pair."], "structure": {"cell": {"a": 10.713, "c": 3.798}, "sites": [["Hf", "2a", 0, 0, 0], ["Hf", "8h", 0.3105, 0.3689, 0], ["Te", "8h", 0.0523, 0.2836, 0]], "relaxed_in": "r²SCAN", "starting_structure": "a calculated one from the Materials Project"}, "values": {"band_gap_eV": 0.0, "band_gap_with_spin_orbit_eV": null}, "ground_state": {"method": "r²SCAN", "program": "dft", "energy_above_hull_meV_per_atom": 27, "band_gap_eV": 0.0, "band_gap_with_spin_orbit_eV": 0.0, "magnetic_order": "none"}, "notes_on_the_results": {"notes": ["HSE06 with spin–orbit coupling wasn't run, since so plain a metal would have no gap with it either."]}, "run_times": {"this_property": ["HSE06 single point with band energies (9 atoms, 81 k-points, bands at 6 k-points): 3.5 min on 16 vCPUs (AMD EPYC)."]}}